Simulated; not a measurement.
{"formula": "Rb2CrBrCl3", "space_group": "Aea2", "property": "refractive index and optical absorption", "method": {"name": "r²SCAN+U+rVV10 by independent particles, moved to HSE06's gap, without excitons, local fields, phonons or spin–orbit coupling", "program": "dft", "known_error": "We have no test on magnets, and in our tests on 54 other crystals with direct gaps over 1.2 eV, it missed the refractive index measured below the gap by 3% on average."}, "notes": ["The onsets share the error of HSE06's gap. In our tests on 44 magnetic insulators of 3d metals, HSE06 missed the measured gap, mostly an edge of absorption, by 0.7 eV on average, and was usually too wide.", "Coordinates of k are in the reciprocal axes of the conventional cell.", "The remaining notes are on the crystal's structure and ground state.", "In our tests on five chlorides and bromides, the gap in r²SCAN with a U was up to 1.5 eV too narrow.", "r²SCAN+U+rVV10 can choose the wrong magnetic order, or give one to a crystal that really has none."], "caution": "Some of these results are doubtful; see the notes after them.", "values": {"refractive_index_at_long_wavelengths": 1.78, "electronic_permittivity": 3.16, "refractive_index_at_589_nm": 1.89, "refractive_index_at_589_nm_by_polarisation": {"along a": 1.98, "along b": 1.98, "along c": 1.71}, "birefringence_at_long_wavelengths": 0.134, "birefringence_at_589_nm": 0.264, "abbe_number": 5.1, "onset_of_direct_absorption_at_1_per_μm_eV": 2.92, "onset_above_band_gap_eV": 0.04, "onset_of_direct_absorption_at_10_per_μm_eV": 2.93, "direct_absorption_at_589_nm_per_μm": 0, "efficiency_of_an_ideal_solar_cell_0.5_μm_thick_by_direct_absorption_percent": 5.5}, "structure": {"cell": {"a": 7.157, "b": 7.157, "c": 16.132}, "sites": [["Rb", "4a", 0, 0, 0], ["Rb", "4a", 0, 0, 0.2749], ["Cr", "4a", 0, 0, 0.6317], ["Br", "4a", 0, 0, 0.7937], ["Cl", "4a", 0, 0, 0.4808], ["Cl", "8b", 0.2358, 0.2358, 0.6339]], "relaxed_in": "r²SCAN+U+rVV10 (U = 1 eV on Cr)", "starting_structure": "a calculated one from the Materials Project"}, "ground_state": {"method": "r²SCAN+U+rVV10", "program": "dft", "energy_above_hull_meV_per_atom": 2, "magnetic_order": "ferromagnetic", "kind_of_order_is_decided_in_this_method": false}, "notes_on_the_results": {"notes": ["Every transition is moved up by 1.60 eV, which makes the least direct gap 2.92 eV, as in HSE06. The band gap in HSE06 is 2.88 eV, and without phonons nothing is absorbed between the two.", "The transition across r²SCAN+U+rVV10's least direct gap, at a point near k = (0, 0.38, 0.95), is weak: its Kane energy 2|p|²/m is 0.44 eV, as a mean over polarisations (1.3 along a, 0.00 along b and 0.00 along c). No transition at that point up to 3.0 eV higher has a mean Kane energy of 1 eV. But absorption is strong just above that gap, so the transition across the least direct gap doesn't describe the edge.", "Some polarisation reaches 1 per μm at 2.92 eV, and at 4.11 eV all of them do, a spread of 1.20 eV. By axis, it is first reached at 2.92 eV along a, 2.92 eV along b and 4.11 eV along c. In between, the strongest absorption falls back to 0.99 per μm, at 4.05 eV.", "Up to 10 eV, the mean ε₂, smoothed by 0.1 eV, has peaks of 4.4 at 3.1 eV, 0.62 at 6.0 eV, 0.92 at 6.5 eV and 2.7 at 7.9 eV.", "Sunlight (AM1.5G) offers 2.6 mA/cm² above the band gap of 2.88 eV, of which a film 500 nm thick on a mirror, with no reflection at its front, absorbs 2.3. With only the radiative loss of a perfect absorber with that gap, a film's efficiency would be 5.5%. That is as uncertain as the absorption near the edge.", "The shift exceeds the gap that it corrects, so the strength of the absorption near the edge is uncertain. Where that absorption is strong, the index is uncertain too, even at long wavelengths. In a magnet one shift for all transitions is crude, and those within an ion's own shell, which colour many such crystals, are missing.", "The remaining notes are on the crystal's structure and ground state.", "The magnetic order is undecided, since the lowest states are too close to rank with confidence.", "The gap depends on the order: in r²SCAN+U+rVV10 and on the same k-points, another state, with opposed spins and no net moment, has a gap that is 0.05 eV wider."]}, "run_times": {"this_property": ["HSE06 single point with band energies (14 atoms, 3×3×3 k-mesh, bands at 10 k-points, spin-polarised): 48 s on 16 vCPUs (AMD EPYC).", "r²SCAN+U+rVV10 single point with independent-particle optics (14 atoms, 120 k-points, 60-point k-mesh for the optics, 147 bands, k·p interpolation between the k-points, spin-polarised): 35 s on 16 vCPUs (AMD EPYC).", "r²SCAN+U+rVV10 single point with independent-particle optics (14 atoms, 120 k-points, 1 k-point for the optics, 33 empty bands, spin-polarised): 40 s on 16 vCPUs (AMD EPYC).", "Together these used 33 vCPU-minutes."]}}